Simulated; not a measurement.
{"formula": "CdGaSbTe", "space_group": "R3m", "property": "large polarons", "method": {"name": "r²SCAN+rVV10, by Fröhlich's model and Feynman's solution of it, from the band masses, the Born charges and the vibrations at Γ, with the response to a field in r²SCAN", "program": "dft", "known_error": "In our tests on six simple semiconductors and halides, the electrons' coupling lay within 20% of the value that follows from measurements in five (listed by Devreese, arXiv:cond-mat/0004497) and was half of it in CuCl (whose measured phonon we took from memory), and holes, edges of d or f bands and compounds of Pb, Bi or Po weren't tested."}, "notes": ["Spin–orbit coupling is left out. Where an edge is made of the levels of Sb or Te, other than s levels, it can change that carrier's mass severalfold, and the other values change with the mass.", "Masses are in electron masses, at the polar phonons' energy from each band edge, and α is the Fröhlich coupling. The model leaves out short-range forces, which can trap a carrier whatever its α.", "The remaining notes are on the crystal's structure and ground state.", "The ground state's two gaps alone don't show whether spin–orbit coupling has inverted the bands.", "Without spin–orbit coupling, a narrow gap in r²SCAN+rVV10 of a compound of Sb, Te, Hg or Tl can be too wide as well as too narrow.", "With spin–orbit coupling a gap in r²SCAN+rVV10 is usually too narrow, unless the bands are inverted, so it needn't be nearer the real one than the gap without."], "caution": "Some of these results are doubtful; see the notes after them.", "values": {"electron_frohlich_coupling": 0.06, "electron_polaron_binding_meV": 1.3, "electron_polaron_mass_m_e": 0.031, "hole_frohlich_coupling": 0.179, "hole_polaron_binding_meV": 4.0, "hole_polaron_mass_m_e": 0.33, "mean_longitudinal_polar_phonon_meV": 22}, "structure": {"cell": {"a": 4.419, "c": 22.231}, "sites": [["Cd", "3a", 0, 0, 0], ["Ga", "3a", 0, 0, 0.4945], ["Sb", "3a", 0, 0, 0.1249], ["Te", "3a", 0, 0, 0.6143]], "relaxed_in": "r²SCAN+rVV10", "starting_structure": "a calculated one, made by putting other elements into a structure from the Materials Project or the Crystallography Open Database and relaxing it with the learned potential PET-OMat"}, "ground_state": {"method": "r²SCAN+rVV10", "program": "dft", "energy_above_hull_meV_per_atom": 42, "magnetic_order": "none"}, "notes_on_the_results": {"notes": ["ε∞ is 12.17 and ε₀ is 14.5, and 1/ε∞ − 1/ε₀, as a mean over directions, is 0.0132. The longitudinal polar modes that screen most lie between 17 and 27 meV.", "Electrons, at Γ: the conductivity mass is 0.031, and α uses ⟨√m⟩² = 0.032. Summed over the polar modes, α is 0.06, and with a mean phonon of 23 meV the length √(ħ/2mω) is 72.8 Å. The polaron is bound by 1.3 meV, and its mass is 0.031.", "Holes, at Γ: the conductivity mass is 0.32, and α uses ⟨√m⟩² = 0.28, over 2 bands. Summed over the polar modes, α is 0.18, and with a mean phonon of 23 meV the length √(ħ/2mω) is 24.6 Å. The polaron is bound by 4.0 meV, and its mass is 0.33. With the band's anisotropy, the coupling is taken to add to the polaron's mass as α = 0.21 would in a round band. By direction and band, the masses run from about 0.026 to 1.9 or more, so one mass stands for them only roughly.", "With so narrow a calculated gap, ε∞ and a light band's mass can be far off, and the polarons' values with them.", "Spin–orbit coupling more than halves the gap in r²SCAN+rVV10, so these values, which leave it out, may be far off."]}, "run_times": {"this_property": ["r²SCAN+rVV10 finite-difference Γ-point phonons with their ground state (4 atoms, 338 k-points): 33 s on 16 vCPUs (AMD EPYC).", "r²SCAN DFPT permittivity and Born charges with their ground state (4 atoms, 338 k-points, further k-points of its own for the field's response): 3.6 min on 4 vCPUs (Intel Xeon 6975P-C).", "r²SCAN+rVV10 single point with band energies (4 atoms, 196 k-points, bands at 56 k-points): 15 s on 4 vCPUs (AMD EPYC).", "Together these used 24 vCPU-minutes."]}}